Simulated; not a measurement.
{"formula": "CdSnSb2", "space_group": "I-42d", "property": "surface energy and work function", "of": {"face": "(1 1 0)", "termination": "CdSnSb2, with CdSnSb2 at 2.31 Å beneath it as cut"}, "method": {"name": "r²SCAN+rVV10 on a slab", "program": "dft", "known_error": "In our r²SCAN tests, work functions were 0.2 eV too low on average and up to 0.7 (37 faces of 16 crystals), and five elements' mean surface energies within 21% of measurement; compounds' are untested."}, "notes": ["The surface stress is rough: in our test on one face of a metal, it went from 0.8 to 1.9 N/m with the mesh and the thickness.", "The cut breaks 3.4 Cd–Sb (2.81 Å) and 3.4 Sn–Sb (2.82 Å) bonds per nm², for the two new faces together.", "The slab is bare and stoichiometric. A learned potential (PET-OMat) chose its cut and starting positions, from which r²SCAN+rVV10 relaxed it. A reconstruction may have been missed, and no other thickness was tried.", "The values leave out spin–orbit coupling."], "caution": "Some of these results are doubtful; see the notes after them.", "structure": {"cell": {"a": 6.531, "c": 12.904}, "sites": [["Cd", "4a", 0, 0, 0], ["Sn", "4b", 0, 0, 0.5], ["Sb", "8d", 0.2481, 0.25, 0.125]], "relaxed_in": "r²SCAN+rVV10", "starting_structure": "a calculated one from the Materials Project", "slab": {"atoms": 24, "thickness_A": 13.9, "surface_cell": {"a": 7.93, "b": 7.93, "gamma": 108.8}}}, "values": {"surface_energy_J_per_m2": 0.56, "work_function_eV": null, "tensile_surface_stress_averaged_over_directions_N_per_m": 0.6, "outer_atoms_move_out_from_slab_middle_A": {"Sb": {"least": 0.1, "greatest": 0.5}, "Cd": -0.58, "Sn": -0.56}}, "ground_state": {"method": "r²SCAN+rVV10", "program": "dft", "energy_above_hull_meV_per_atom": 0, "magnetic_order": "none"}, "notes_on_the_results": {"notes": ["The crystal has next to no gap, but the slab has one of 0.37 eV, and its Fermi level is taken at the middle of that. So its levels are unreliable, and aren't given as values.", "The remaining notes are on the crystal's structure and ground state.", "The ground state's bands, in r²SCAN+rVV10, touch or overlap only slightly, and that functional can close a real gap."]}, "run_times": {"this_property": ["The learned potential PET-OMat, first guess at the structure, which DFT may not use (8 atoms): 13 s on 4 vCPUs (AMD EPYC).", "The learned potential PET-OMat, screening and relaxations of candidate slabs, 4 runs (at most 112 atoms): from 23 s (1 face) to 4.0 min (13 faces) on 16 vCPUs (AMD EPYC), summing to 6.5 min.", "r²SCAN+rVV10 relaxation in a fixed cell, 6 runs (cell with vacuum): from 53 s (32 atoms, 18 k-points, 5 steps) to 3.2 min (48 atoms, 18 k-points, 6 steps) on 16 vCPUs (AMD EPYC), summing to 12 min.", "r²SCAN+rVV10 single point, 12 runs: from 25 s (8 atoms, 735 k-points) to 3.9 min (48 atoms, 35 k-points, cell with vacuum) on 16 vCPUs (AMD EPYC), summing to 20 min.", "r²SCAN+rVV10 single point with band energies, 3 runs (cell with vacuum): from 70 s (32 atoms, 45 k-points, bands at 14 k-points) to 2.2 min (32 atoms, 36 k-points, bands at 14 k-points) on 16 vCPUs (AMD EPYC), summing to 5.3 min.", "Together these used 12 vCPU-hours.", "These runs were for 6 cuts of its faces together."]}}